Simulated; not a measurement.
{"material": "amorphous SiO₂/largely crystalline HfO₂ with an oxide layer of 75% Zr and 25% Ga", "family": "dipole layers between amorphous silica and largely crystalline hafnia", "design": {"dopant": "Ga", "codopant": "Zr", "share": 75}, "added_cations_1e14_per_cm2": {"Ga": 1.81, "Zr": 5.44}, "method": "Learned potentials made this structure. NEP89 quenched the two films, and PET-MAD relaxed them, and then, with every mass set to 25 u, melted the middle of the stack at 5000 K, held it at 3200 K for 4.5 ps, cooled it to 1400 K in 9 ps and then to 100 K, and relaxed it. r²SCAN at 500 eV (PAW, Γ point, dipole correction) then relaxed it for up to 12 steps, towards 0.12 eV/Å. Atoms tagged 0 stayed where the potentials put them, and those tagged 2 moved as one body. The undoped stacks' and crystalline oxides' values were calculated beforehand in the DFT code, with the same PAW files. A threshold shift is the vacuum step of a blank, which is the same stack with a layer of HfO₂, less this stack's.", "check_against_measurements": "This method missed its check: for six elements, differences between mean shifts were 0.32 V off, where 0.25 was allowed and predicting no change gives 0.44. That supports a large change's direction, and not its size. The other quantities are unchecked. No measured shift was compared for Ga. No measured shift was compared for Zr.", "limits": "There is no silicon channel, gate metal or fixed charge, and the layer was put at the interface by hand. The potentials have no explicit long-range electrostatics. PET-MAD's energies favour large dipoles more than r²SCAN's do, so it probably exaggerates differences between layers. The slab's free faces can set its gap. The melt's height is fixed by an assumed volume for each oxide, which the added thickness mostly repeats.", "note": "This is one small glass. Its step scatters from glass to glass by 0.6 to 1.2 V, depending on the layer, so only the mean of many is a prediction. A state's shares are as the DFT code divides it among the atoms, and another division would give other shares.", "zero_of_the_shifts": "The blank only adds HfO₂ to HfO₂, which should shift nothing, yet its vacuum step lies 0.26 ± 0.05 V from that of the stack with no layer, for an unknown cause. So the zero of these shifts is unsure by about that much, and those from the blank were mostly more negative than the measured ones. This layer's mean shift is negative from the blank and positive from the stack with no layer, so the calculation doesn't show which way it moves a threshold.", "threshold_shift_of_all_cells_V": {"mean": -0.152, "standard_error": 0.068, "cells": 128, "mean_from_the_stack_with_no_layer": 0.113}, "r2SCAN": {"vacuum_step_hafnia_less_silica_eV": -2.459, "slab_gap_eV": 3.904, "highest_filled_state_shares": {"O": 0.97, "Si": 0.03, "Hf": 0.0, "Zr": 0.0, "Ga": 0.0}, "lowest_empty_state_shares": {"O": 0.41, "Si": 0.01, "Hf": 0.3, "Zr": 0.2, "Ga": 0.08}, "threshold_shift_V": 0.635, "largest_force_left_eV_per_angstrom": 0.09, "dopants": {"Ga": {"effective_coordination_number": 3.94, "oxygen_bond_angstrom": 1.864, "share_of_its_oxygens_on_Si": 0.12, "share_of_its_oxygens_on_Hf": 0.5}, "Zr": {"effective_coordination_number": 4.66, "oxygen_bond_angstrom": 2.047, "share_of_its_oxygens_on_Si": 0.32, "share_of_its_oxygens_on_Hf": 0.52}}, "Si_O_Si_bridges": 43, "oxygens_on_one_Si": 10, "O_O_bonds": 0}, "structure_from_the_learned_potentials": {"cell_angstrom": [10.5, 10.5, 29.0], "elements": "O Si O O O O O O Si Si O O O Si O O O Si O O Si O O O Si Si O Si Si Si Si O O O O O O Si Si O Si O Si O O O O O Si Si O O O Si O O O Si O O Si O Si O O Si Si O O O O O Hf O O O Hf O O O O O O O O O Hf O Hf O O O O O O O Hf O O O O O Hf O Hf O O O Hf O Hf Hf Hf O O O Hf O Hf Hf O O O Hf Hf O Hf O Hf O O Hf O O O Hf O Hf Hf Hf O Hf O O O O O Zr O O Zr O O O O Zr O O Zr O Zr O Ga Zr O Ga O", "tags": "11000011000111110101000110110001100010001001010111000100100101010110100021211122221122221212212211122111121222221212111121122122212211111212211111111111111111111111111", "positions_angstrom": [[5.915, 4.212, 15.214], [0.698, 1.242, 9.223], [7.84, 9.416, 5.635], [8.157, 5.403, 7.424], [1.144, 0.239, 5.882], [3.814, 4.537, 5.622], [5.823, 8.547, 10.231], [6.648, 0.92, 9.692], [5.002, 1.686, 6.157], [2.759, 5.348, 6.585], [5.724, 2.92, 5.412], [4.093, 2.159, 11.941], [4.38, 0.11, 10.072], [4.376, 0.58, 11.659], [7.014, 6.8, 11.636], [4.413, 6.136, 11.507], [7.448, 3.324, 8.933], [7.769, 7.232, 12.961], [1.737, 1.59, 8.004], [3.1, 10.304, 12.351], [8.158, 5.497, 5.797], [0.932, 2.723, 5.684], [3.029, 6.828, 6.004], [9.611, 4.823, 9.76], [9.657, 8.948, 11.726], [9.995, 9.21, 8.687], [9.829, 8.585, 10.159], [0.248, 3.99, 10.635], [6.322, 9.556, 6.201], [4.019, 7.942, 6.619], [8.679, 4.283, 8.475], [5.87, 5.928, 9.591], [9.296, 7.619, 12.589], [1.177, 5.092, 6.484], [6.14, 9.698, 7.819], [0.122, 8.522, 5.639], [2.97, 4.074, 13.72], [4.744, 5.787, 8.481], [5.435, 4.437, 5.866], [9.903, 0.354, 8.737], [5.667, 6.979, 10.803], [5.652, 0.36, 5.541], [0.051, 3.935, 6.262], [5.804, 6.758, 15.448], [9.838, 3.474, 7.656], [5.029, 3.33, 9.883], [8.956, 8.503, 7.675], [1.522, 0.367, 10.314], [1.578, 0.188, 11.923], [6.127, 2.384, 9.084], [4.578, 7.365, 8.056], [5.369, 8.294, 5.787], [9.338, 4.465, 5.308], [7.191, 10.107, 12.96], [8.583, 6.984, 5.397], [2.973, 9.179, 6.528], [0.114, 2.498, 10.032], [1.333, 9.26, 6.486], [5.412, 1.902, 7.703], [1.912, 4.233, 10.731], [9.041, 8.372, 6.053], [6.736, 9.73, 16.482], [1.845, 1.586, 6.384], [8.404, 9.988, 11.872], [5.596, 4.886, 7.428], [6.844, 5.549, 15.204], [5.774, 10.006, 9.412], [3.397, 1.702, 5.975], [0.529, 9.532, 12.338], [3.217, 5.222, 8.168], [0.969, 8.95, 8.042], [6.674, 5.241, 5.167], [6.482, 7.76, 23.406], [1.147, 1.581, 12.622], [10.438, 6.022, 23.78], [6.847, 7.62, 17.929], [8.287, 9.344, 18.065], [9.361, 2.568, 20.192], [2.38, 9.518, 23.827], [5.185, 9.51, 23.776], [2.699, 4.263, 22.003], [10.479, 4.274, 21.816], [4.112, 9.455, 20.133], [8.386, 2.369, 16.371], [2.381, 6.012, 23.821], [7.955, 0.764, 22.015], [6.481, 0.761, 23.403], [7.627, 9.514, 23.833], [0.3, 4.27, 19.726], [10.486, 0.765, 21.82], [6.651, 6.099, 19.981], [10.431, 2.525, 23.77], [2.704, 0.763, 22.012], [1.366, 6.018, 19.941], [5.236, 7.755, 21.818], [7.957, 7.768, 22.022], [2.832, 9.489, 18.434], [4.281, 7.817, 18.16], [1.472, 0.665, 15.143], [5.228, 4.26, 21.81], [2.375, 2.517, 23.822], [8.105, 5.455, 16.282], [5.438, 0.818, 19.666], [9.345, 9.456, 20.051], [2.842, 2.591, 18.447], [10.487, 7.779, 21.827], [4.08, 2.596, 20.141], [7.951, 4.269, 22.01], [3.819, 6.012, 22.293], [7.622, 2.514, 23.821], [9.069, 6.018, 22.306], [1.231, 4.266, 23.4], [2.818, 5.983, 18.353], [5.234, 0.756, 21.815], [1.387, 9.566, 19.901], [5.184, 6.006, 23.772], [5.581, 7.826, 19.746], [9.442, 9.765, 16.385], [0.281, 7.762, 19.692], [8.069, 5.986, 18.503], [5.18, 2.513, 23.769], [9.381, 7.635, 18.194], [3.159, 5.814, 16.323], [1.237, 7.768, 23.41], [1.232, 0.767, 23.404], [4.102, 6.02, 20.064], [3.82, 9.513, 22.298], [7.627, 6.011, 23.831], [9.064, 2.518, 22.296], [9.476, 4.239, 18.109], [10.437, 9.526, 23.791], [3.815, 2.514, 22.292], [6.918, 4.284, 18.291], [1.724, 7.761, 18.156], [6.631, 9.619, 19.492], [3.884, 4.207, 15.561], [6.599, 2.501, 20.125], [6.477, 4.262, 23.398], [0.177, 0.729, 19.737], [9.073, 9.518, 22.31], [2.705, 7.766, 22.015], [5.463, 4.294, 19.726], [1.354, 2.439, 19.866], [9.338, 5.938, 20.133], [7.624, 0.633, 14.122], [1.336, 0.706, 17.878], [6.483, 1.349, 17.908], [6.677, 1.174, 15.799], [7.702, 5.909, 13.883], [4.208, 4.199, 18.115], [7.986, 2.56, 18.629], [1.656, 4.293, 18.176], [9.223, 0.833, 18.309], [3.012, 2.573, 16.356], [4.891, 1.26, 15.082], [10.424, 0.89, 16.322], [3.62, 9.544, 16.372], [0.121, 3.286, 15.298], [1.093, 3.261, 13.535], [10.391, 4.115, 12.228], [3.815, 4.058, 11.311], [3.894, 0.791, 18.344], [3.224, 0.757, 15.644], [5.327, 8.342, 16.472], [7.039, 8.573, 13.58], [9.266, 4.006, 16.241], [5.771, 0.065, 12.333]]}, "structure_after_r2SCAN": {"cell_angstrom": [10.5, 10.5, 29.0], "elements": "O Si O O O O O O Si Si O O O Si O O O Si O O Si O O O Si Si O Si Si Si Si O O O O O O Si Si O Si O Si O O O O O Si Si O O O Si O O O Si O O Si O Si O O Si Si O O O O O Hf O O O Hf O O O O O O O O O Hf O Hf O O O O O O O Hf O O O O O Hf O Hf O O O Hf O Hf Hf Hf O O O Hf O Hf Hf O O O Hf Hf O Hf O Hf O O Hf O O O Hf O Hf Hf Hf O Hf O O O O O Zr O O Zr O O O O Zr O O Zr O Zr O Ga Zr O Ga O", "tags": "11000011000111110101000110110001100010001001010111000100100101010110100021211122221122221212212211122111121222221212111121122122212211111212211111111111111111111111111", "positions_angstrom": [[5.611, 4.436, 15.249], [0.695, 1.238, 9.213], [7.84, 9.416, 5.635], [8.157, 5.403, 7.424], [1.144, 0.239, 5.882], [3.814, 4.537, 5.622], [5.698, 8.582, 10.224], [6.637, 0.922, 9.69], [5.002, 1.686, 6.157], [2.759, 5.348, 6.585], [5.724, 2.92, 5.412], [4.027, 2.225, 11.942], [4.344, 0.192, 10.044], [4.322, 0.647, 11.635], [6.982, 6.941, 11.602], [4.378, 6.174, 11.565], [7.448, 3.324, 8.933], [7.66, 7.357, 12.969], [1.737, 1.59, 8.004], [3.079, 10.32, 12.322], [8.158, 5.497, 5.797], [0.932, 2.723, 5.684], [3.029, 6.828, 6.004], [9.588, 4.801, 9.783], [9.603, 9.018, 11.759], [9.995, 9.21, 8.687], [9.765, 8.645, 10.188], [0.239, 3.974, 10.658], [6.322, 9.556, 6.201], [4.019, 7.942, 6.619], [8.679, 4.283, 8.475], [5.81, 5.922, 9.642], [9.209, 7.707, 12.65], [1.177, 5.092, 6.484], [6.14, 9.698, 7.819], [0.122, 8.522, 5.639], [2.686, 4.125, 13.897], [4.744, 5.787, 8.481], [5.435, 4.437, 5.866], [9.903, 0.354, 8.737], [5.593, 7.021, 10.818], [5.652, 0.36, 5.541], [0.051, 3.935, 6.262], [5.486, 6.991, 15.419], [9.838, 3.474, 7.656], [5.012, 3.333, 9.852], [8.956, 8.503, 7.675], [1.513, 0.323, 10.274], [1.559, 0.202, 11.883], [6.128, 2.386, 9.075], [4.578, 7.365, 8.056], [5.369, 8.294, 5.787], [9.338, 4.465, 5.308], [7.121, 10.227, 12.99], [8.583, 6.984, 5.397], [2.973, 9.179, 6.528], [0.128, 2.488, 10.036], [1.333, 9.26, 6.486], [5.412, 1.902, 7.703], [1.883, 4.302, 10.663], [9.041, 8.372, 6.053], [6.304, 9.944, 16.468], [1.845, 1.586, 6.384], [8.384, 10.101, 11.96], [5.596, 4.886, 7.428], [6.526, 5.78, 15.199], [5.727, 10.034, 9.399], [3.397, 1.702, 5.975], [0.498, 9.573, 12.353], [3.217, 5.222, 8.168], [0.969, 8.95, 8.042], [6.674, 5.241, 5.167], [6.104, 8.036, 23.408], [1.196, 1.63, 12.519], [10.06, 6.298, 23.781], [6.445, 7.877, 17.925], [7.89, 9.619, 18.033], [8.969, 2.849, 20.195], [2.002, 9.794, 23.828], [4.806, 9.786, 23.778], [2.32, 4.539, 22.004], [10.101, 4.55, 21.818], [3.734, 9.713, 20.144], [8.016, 2.629, 16.391], [2.002, 6.288, 23.822], [7.576, 1.04, 22.017], [6.102, 1.037, 23.404], [7.248, 9.79, 23.834], [-0.082, 4.545, 19.727], [10.107, 1.041, 21.821], [6.273, 6.372, 19.989], [10.052, 2.801, 23.772], [2.326, 1.039, 22.013], [0.975, 6.297, 19.942], [4.857, 8.031, 21.819], [7.579, 8.044, 22.023], [2.456, 9.756, 18.438], [3.894, 8.105, 18.157], [1.105, 1.158, 15.093], [4.85, 4.536, 21.812], [1.996, 2.793, 23.823], [7.76, 5.729, 16.313], [5.075, 1.078, 19.662], [8.964, 9.735, 20.056], [2.464, 2.85, 18.473], [10.109, 8.055, 21.828], [3.7, 2.88, 20.151], [7.573, 4.545, 22.011], [3.44, 6.288, 22.295], [7.243, 2.79, 23.823], [8.691, 6.294, 22.307], [0.852, 4.542, 23.401], [2.434, 6.264, 18.354], [4.855, 1.032, 21.816], [1.005, 9.85, 19.895], [4.805, 6.282, 23.773], [5.2, 8.098, 19.743], [9.02, 10.097, 16.377], [-0.108, 8.043, 19.688], [7.684, 6.266, 18.501], [4.801, 2.789, 23.77], [8.992, 7.925, 18.189], [2.848, 6.116, 16.355], [0.858, 8.044, 23.411], [0.853, 1.043, 23.406], [3.721, 6.295, 20.057], [3.442, 9.789, 22.3], [7.248, 6.287, 23.832], [8.686, 2.794, 22.298], [9.104, 4.502, 18.108], [10.058, 9.802, 23.792], [3.437, 2.79, 22.293], [6.538, 4.556, 18.304], [1.334, 8.032, 18.168], [6.253, 9.882, 19.5], [3.596, 4.47, 15.666], [6.215, 2.764, 20.114], [6.098, 4.538, 23.4], [-0.201, 1.005, 19.74], [8.695, 9.794, 22.312], [2.327, 8.042, 22.016], [5.088, 4.568, 19.728], [0.968, 2.712, 19.885], [8.955, 6.215, 20.13], [7.416, 0.794, 14.173], [0.955, 1.006, 17.866], [6.138, 1.57, 17.896], [6.349, 1.382, 15.76], [7.438, 6.049, 13.897], [3.844, 4.458, 18.107], [7.602, 2.828, 18.619], [1.29, 4.559, 18.188], [8.855, 1.113, 18.32], [2.726, 2.806, 16.414], [4.563, 1.431, 15.066], [10.016, 1.236, 16.339], [3.185, 9.82, 16.378], [-0.252, 3.425, 15.377], [0.937, 3.143, 13.687], [10.394, 4.038, 12.257], [3.773, 4.09, 11.226], [3.523, 1.05, 18.378], [2.874, 1.034, 15.652], [4.909, 8.556, 16.435], [6.951, 8.698, 13.599], [8.915, 4.27, 16.233], [5.718, 0.151, 12.313]]}, "run_times": ["melt and quench of 2 cells with the learned potential PET-MAD, 64 runs (167 atoms): 3,161 to 8,061 s each on 4 vCPUs (AMD EPYC).", "r²SCAN relaxation, 128 runs (167 atoms): 102 to 1,540 s each on 16 vCPUs (AMD EPYC, Intel Xeon).", "HSE06 single point, 4 runs (167 atoms): 429 to 644 s each on 16 vCPUs (AMD EPYC)."]}